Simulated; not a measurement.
{"formula": "Ag4SiSe4", "space_group": "Cm", "property": "elastic stiffness", "method": {"name": "r²SCAN, from the stresses under strains of about 1% with the atoms relaxed, at 0 K", "program": "dft", "known_error": "In our tests of r²SCAN on semiconductors and insulators without moments, the bulk modulus was typically 6% from the measured one (167 crystals), and the shear modulus 4%, mostly too high (57)."}, "notes": ["The constants are the independent ones, in Voigt's notation, with x along a and y in the plane of a and b.", "The first three moduli are a polycrystal's, as Hill's means of Reuss's and Voigt's bounds, and they give the sound speeds and the Debye temperature. The hydrostatic bulk modulus is a single crystal's, in the limit of zero pressure. The minimum conductivity is Cahill's estimate of what vibrations alone would carry in the same solid fully disordered, at high temperature, and isn't the crystal's.", "An elastically stable crystal can still have unstable vibrations.", "The remaining notes are on the crystal's structure and ground state.", "r²SCAN puts Cu's and Ag's filled d levels too high, so such a compound's gap is typically 0.6 to 1.1 eV too narrow, and can close."], "structure": {"cell": {"a": 9.113, "b": 9.029, "c": 6.656, "beta": 131.39}, "sites": [["Ag", "2a", 0, 0, 0], ["Ag", "2a", 0.2468, 0, 0.5721], ["Ag", "4b", 0.3015, 0.2133, 0.3019], ["Si", "2a", 0.5915, 0, 0.2852], ["Se", "2a", 0.5701, 0, 0.6115], ["Se", "2a", 0.9228, 0, 0.5276], ["Se", "4b", 0.4251, 0.2002, 0.0069]], "relaxed_in": "r²SCAN", "starting_structure": "a calculated one from the Alexandria database"}, "values": {"bulk_modulus_GPa": 44.2, "shear_modulus_GPa": 13.3, "young_modulus_GPa": 36.3, "poisson_ratio": 0.36, "elastically_stable": true, "elastic_constants_GPa": {"C11": 64.8, "C12": 38.3, "C13": 35.0, "C22": 64.9, "C23": 35.0, "C33": 55.5, "C44": 14.6, "C55": 15.6, "C66": 12.1, "C15": 2.6, "C25": 5.5, "C35": 0.5, "C46": 2.5}, "density_g_per_cm3": 6.27, "hydrostatic_bulk_modulus_GPa": 43.8, "bulk_modulus_bounds_GPa": [43.8, 44.6], "shear_modulus_bounds_GPa": [13.0, 13.6], "universal_anisotropy_index": 0.24, "bulk_over_shear_modulus": 3.32, "young_moduli_along_x_y_z_GPa": [36.6, 35.5, 31.4], "linear_compressibilities_along_x_y_z_per_TPa": [6.3, 6.69, 9.86], "longitudinal_sound_speed_km_per_s": 3.14, "transverse_sound_speed_km_per_s": 1.46, "mean_sound_speed_km_per_s": 1.64, "debye_temperature_K": 172, "minimum_lattice_thermal_conductivity_W_per_m_K": 0.42}, "ground_state": {"method": "r²SCAN", "program": "dft", "energy_above_hull_meV_per_atom": 76, "magnetic_order": "none"}, "run_times": {"this_property": ["r²SCAN relaxation in a fixed cell for the elastic constants, 9 runs (9 atoms, 252 k-points): from 19 s (3 steps) to 54 s (5 steps) on 16 vCPUs (AMD EPYC), summing to 5.0 min.", "r²SCAN single point for the elastic constants (9 atoms, 252 k-points): 36 s on 4 vCPUs (AMD EPYC).", "Together these used 82 vCPU-minutes."]}}